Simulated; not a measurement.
{"formula": "Sr2LaWO6", "space_group": "P-1", "property": "orbital make-up of the electronic states", "method": {"name": "r²SCAN+U (U = 3 eV on W), with Löwdin's projections of the states", "program": "our DFT code", "known_error": "In our tests on eleven compounds of Cr to Ni, VASP's U, which acts on other orbitals than our DFT code's, gave the d states 1 to 9 points more of the valence edge, in one made the lowest empty state another band's, and moved the d states' centre up by up to 0.4 eV and the anion's p down by up to 0.6 in the five where those were compared, while another choice of orbitals often changes a share by 10 to 60% of itself."}, "notes": ["Our DFT code projects the states on free atoms' orbitals, made orthogonal by Löwdin's method, and our own script averages over energy, so counts and shares are approximate.", "A shell's centre is the mean energy of the middle 80% of its filled states, over all its element's atoms, and its marks are the means around their 10% and 90% points. Its count includes its share of the bonds, so a formally empty shell has one too.", "What a shell has below the lowest energy that is counted, as in the 2s bands of N, O and F, is left out, so its count can be short.", "Energies are from the valence-band top, and states are counted down to −12 eV. A shell may have gaps between its marks, so its centre is a mean and needn't be a level. Weight in a distant band can pull a mark far out, and the centre too.", "The U lowers the filled states of the shell that it acts on and raises the empty ones, so these figures depend on its size.", "The shares of the highest filled and the lowest empty state are means over any states that are degenerate with them. Those within 0.3 eV can differ, since a flatter band nearby can outweigh that state.", "The rest of the states lies in shells that aren't named, such as most elements' outer s, or in no orbital, as between the atoms. Most metals' empty p shells aren't projected on, so their neighbours' counts and shares take in part of that weight.", "The empty d shell of Sr is projected on for the shares, and not for the counts.", "The d shells of Sr and La are wide enough to take in part of the neighbours' states, so their weight in the filled states can be too high.", "The f shell of La is empty in the free atom, so its count is mixed in from other states, and its weight in the filled states depends much on the projection.", "These states are calculated without spin–orbit coupling, which would split W 5d.", "The remaining notes are on the crystal's structure and ground state.", "The gap in r²SCAN+U may be too narrow, but a U on Mo or W can also open a gap in a crystal that is really a metal.", "The magnetic orders were compared without spin–orbit coupling, which is strong on W, and can change which is lowest.", "r²SCAN+U can choose the wrong magnetic order, or give one to a crystal that really has none."], "caution": "The crystal's structure or ground state is in some doubt; see the notes after the results.", "structure": {"cell": {"a": 5.881, "b": 6.056, "c": 8.432, "alpha": 90.45, "beta": 90.82, "gamma": 89.92}, "sites": [["Sr", "2i", 0.011, 0.5451, 0.7623], ["Sr", "2i", 0.4854, 0.055, 0.7606], ["La", "1a", 0, 0, 0], ["La", "1h", 0.5, 0.5, 0.5], ["W", "1b", 0, 0, 0.5], ["W", "1e", 0.5, 0.5, 0], ["O", "2i", 0.1, 0.0364, 0.2844], ["O", "2i", 0.169, 0.264, 0.5606], ["O", "2i", 0.2141, 0.3154, 0.9589], ["O", "2i", 0.265, 0.8239, 0.5506], ["O", "2i", 0.3231, 0.7795, 0.9481], ["O", "2i", 0.4016, 0.5396, 0.2362]], "relaxed_in": "r²SCAN+U (U = 3 eV on W)", "starting_structure": "a calculated one from the Alexandria database"}, "values": {"filled_shells": {"La 5d": {"electrons_per_atom": 1.3, "centre_eV": -4.63, "lower_mark_eV": -6.6, "upper_mark_eV": -2.6}, "La 4f": {"electrons_per_atom": 0.3, "centre_eV": -3.58, "lower_mark_eV": -5.5, "upper_mark_eV": -2.0}, "W 5d": {"electrons_per_atom": 3.2, "centre_eV": -5.3, "lower_mark_eV": -6.8, "upper_mark_eV": -0.2}, "O 2p": {"electrons_per_atom": 5.0, "centre_eV": -4.17, "lower_mark_eV": -6.3, "upper_mark_eV": -2.8}}, "shares_within_0.3_eV_of_the_valence_band_top_percent": {"W 5d": 56, "O 2p": 31, "La 5d": 6, "Sr 4d": 3, "La 4f": 2, "the rest": 3}, "shares_within_0.3_eV_of_the_conduction_band_bottom_percent": {"W 5d": 59, "La 5d": 16, "O 2p": 15, "Sr 4d": 4, "La 4f": 1, "the rest": 4}, "shares_of_the_highest_filled_state_percent": {"W 5d": 55, "O 2p": 33, "La 5d": 4, "Sr 4d": 3, "La 4f": 2, "the rest": 2}, "shares_of_the_lowest_empty_state_percent": {"W 5d": 60, "La 5d": 21, "O 2p": 11, "Sr 4d": 5, "the rest": 3}}, "ground_state": {"method": "r²SCAN+U", "program": "our DFT code", "energy_above_hull_meV_per_atom": 84, "magnetic_order": "antiferromagnetic"}, "notes_on_the_results": {"notes": ["The remaining notes are on the crystal's structure and ground state.", "The lowest calculated mixture of competing phases rests on the fitted energy of W, with which that metal's compounds are usually off by 0.1 eV for each of its atoms, and seldom by over 0.3. Alloys and other metal-rich compounds of W are left out in r²SCAN+U, and one of them might lower the mixture.", "The electrons with a U may settle in several states, and this is the lowest that a search found in this cell.", "The ground state's band edges weren't searched for again with spin–orbit coupling, so its gap with that may be too wide."]}, "run_times": {"this_property": ["Our DFT code, r²SCAN+U single point with density of states, 2 runs (40 atoms, 45 k-points, 324-point k-mesh for the density of states, spin-polarised): 5.0 to 6.5 min each on 16 vCPUs (AMD EPYC).", "Of these, the runs added for the analysis of the shells (methods run: r²SCAN+U) used 80 vCPU-minutes.", "Of these, the runs added for the analysis of the band edges (methods run: r²SCAN+U) used 1.7 vCPU-hours.", "A calculation may also rest on runs that weren't added for it."]}}